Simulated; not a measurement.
{"series": "The Σ73 (830)[001] symmetric tilt boundary in fcc crystals", "what_changes": "the crystal", "about": "These values are gathered from the members' own records, and the series may have further members that aren't given here. A pair of members is compared in the methods that have both. The methods disagree on it if two put it in opposite orders, each by more than any stated margin, and it's otherwise too close to tell if one is within that margin. Signs are counted likewise. A percentage is null where the mean size is within the margin. Agreement between methods doesn't show that they're right.", "quantities": [{"quantity": "the boundary's energy, in J/m²", "methods_and_checks": ["DFT at 0 K in the DFT code, on the lowest form that a search with potentials found, but for any that was set aside. r²SCAN relaxed it, and PBEsol and RPBE are single points, scaled to their own bulk volumes. The parted faces keep the boundary's repeat, with no larger reconstruction, and may keep part of the boundary. This sort missed its lab check, of clean boundaries in metals. The median of three of our higher-energy boundaries stood for a polycrystal. The energies were measured hot, and ours are at 0 K. Works of separation are unchecked."], "members": [{"member": "Al", "r²SCAN": 0.686, "PBEsol": 0.583, "RPBE": 0.511}, {"member": "Cu", "r²SCAN": 1.052, "PBEsol": 1.103, "RPBE": 0.854}, {"member": "Ir", "r²SCAN": 1.876, "PBEsol": 2.045, "RPBE": 1.715}, {"member": "Rh", "r²SCAN": 1.603, "PBEsol": 1.784, "RPBE": 1.446}], "agreement": {"margin": 0.02, "all methods": {"on_each_member's_sign": {"agree": 4, "disagree": 0}, "on_each_pair's_order": {"agree": 6, "disagree": 0}}, "PBEsol against r²SCAN": {"on_each_member's_sign": {"agree": 4, "disagree": 0}, "on_each_pair's_order": {"agree": 6, "disagree": 0}, "mean_difference": 0.0745, "mean_absolute_difference_as_percent_of_the_mean_size": 9.7, "mean_absolute_difference_in_changes_between_members_as_percent_of_their_mean_size": 23.5}, "RPBE against r²SCAN": {"on_each_member's_sign": {"agree": 4, "disagree": 0}, "on_each_pair's_order": {"agree": 6, "disagree": 0}, "mean_difference": -0.173, "mean_absolute_difference_as_percent_of_the_mean_size": 13.2, "mean_absolute_difference_in_changes_between_members_as_percent_of_their_mean_size": 3.3}}}, {"quantity": "the work of separation, in J/m²", "methods_and_checks": ["DFT at 0 K in the DFT code, on the lowest form that a search with potentials found, but for any that was set aside. r²SCAN relaxed it, and PBEsol and RPBE are single points, scaled to their own bulk volumes. The parted faces keep the boundary's repeat, with no larger reconstruction, and may keep part of the boundary. This sort missed its lab check, of clean boundaries in metals. The median of three of our higher-energy boundaries stood for a polycrystal. The energies were measured hot, and ours are at 0 K. Works of separation are unchecked."], "members": [{"member": "Al", "r²SCAN": 1.66, "PBEsol": 1.81, "RPBE": 1.37}, {"member": "Cu", "r²SCAN": 2.78, "PBEsol": 2.92, "RPBE": 1.92}, {"member": "Ir", "r²SCAN": 4.83, "PBEsol": 5.09, "RPBE": 3.93}, {"member": "Rh", "r²SCAN": 4.0, "PBEsol": 4.3, "RPBE": 3.12}], "agreement": {"margin": 0.04, "all methods": {"on_each_member's_sign": {"agree": 4, "disagree": 0}, "on_each_pair's_order": {"agree": 6, "disagree": 0}}, "PBEsol against r²SCAN": {"on_each_member's_sign": {"agree": 4, "disagree": 0}, "on_each_pair's_order": {"agree": 6, "disagree": 0}, "mean_difference": 0.212, "mean_absolute_difference_as_percent_of_the_mean_size": 6.4, "mean_absolute_difference_in_changes_between_members_as_percent_of_their_mean_size": 5.5}, "RPBE against r²SCAN": {"on_each_member's_sign": {"agree": 4, "disagree": 0}, "on_each_pair's_order": {"agree": 6, "disagree": 0}, "mean_difference": -0.732, "mean_absolute_difference_as_percent_of_the_mean_size": 22.1, "mean_absolute_difference_in_changes_between_members_as_percent_of_their_mean_size": 17.2}}}, {"quantity": "the excess volume, in Å³/Å²", "methods_and_checks": ["DFT at 0 K in the DFT code, on the lowest form that a search with potentials found, but for any that was set aside. r²SCAN relaxed it, and PBEsol and RPBE are single points, scaled to their own bulk volumes. The parted faces keep the boundary's repeat, with no larger reconstruction, and may keep part of the boundary. This sort missed its lab check, of clean boundaries in metals. The median of three of our higher-energy boundaries stood for a polycrystal. The energies were measured hot, and ours are at 0 K. Works of separation are unchecked."], "members": [{"member": "Al", "r²SCAN": 0.47}, {"member": "Cu", "r²SCAN": 0.32}, {"member": "Ir", "r²SCAN": 0.42}, {"member": "Rh", "r²SCAN": 0.37}]}]}